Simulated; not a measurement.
{"formula": "Rb2Cu2PaTe4", "space_group": "C2/m", "property": "a calculation that gave no result", "of": {"calculation": "an absorption spectrum", "settings": {"gap": "HSE06", "wavelength": 589, "thickness": 500}}, "method": {"name": "an absorption spectrum, for the crystal as relaxed in r²SCAN+rVV10", "program": "dft"}, "notes": ["The remaining notes are on the crystal's structure and ground state.", "Few compounds of Pa have been made, so a missing competing phase is likelier than usual.", "A partly filled 5f shell has several states in r²SCAN, and a calculation can end in one that is up to 0.1 eV per atom above the lowest, with another gap and another ranking of the magnetic orders.", "With moments on an open 5f shell, the gap in r²SCAN+rVV10 was typically one to two thirds of HSE06's in our tests, both without spin–orbit coupling, which may narrow them.", "With spin–orbit coupling a gap in r²SCAN+rVV10 is usually too narrow, so it needn't be nearer the real one than the gap without.", "r²SCAN+rVV10 can choose the wrong magnetic order, or give one to a crystal that really has none."], "caution": "The crystal's structure or ground state is in some doubt; see the notes after the results.", "structure": {"cell": {"a": 15.967, "b": 4.391, "c": 8.546, "beta": 109.02}, "sites": [["Rb", "4i", 0.1376, 0, 0.5612], ["Cu", "4i", 0.3221, 0, 0.0111], ["Pa", "2a", 0, 0, 0], ["Te", "4i", 0.2014, 0, 0.1717], ["Te", "4i", 0.4788, 0, 0.2398]], "relaxed_in": "r²SCAN+rVV10", "starting_structure": "a calculated one from the Alexandria database"}, "ground_state": {"method": "r²SCAN+rVV10", "program": "dft", "energy_above_hull_meV_per_atom": 0, "magnetic_order": "antiferromagnetic"}, "notes_on_the_results": {"notes": ["It was stopped before it finished.", "The remaining notes are on the crystal's structure and ground state.", "The ground state's moments on protactinium are the spins alone, without the orbital moments that spin–orbit coupling brings. The real moments on protactinium, and their order, may be quite different, or they may vanish.", "The pattern of the opposed spins is in doubt, since the order that was lowest in rougher runs seems to lack a change of structure by which the ground state gained.", "Against the structure on which the magnetic orders were first compared, the lowest one's relaxation strains the crystal by up to 2.1% and shifts atoms by up to 0.05 Å.", "The ground state's band edges weren't searched for again with spin–orbit coupling, so its gap with that may be too wide."]}, "run_times": {"this_calculation": ["r²SCAN+rVV10 single point with independent-particle optics, with its SCF unconverged (18 atoms, 240 k-points, 123 empty bands, spin-polarised): 36 min on 16 vCPUs (Intel Xeon).", "r²SCAN+rVV10 single point with independent-particle optics, unfinished (18 atoms, 240 k-points, 123 empty bands, spin-polarised): 5.0 h on 16 vCPUs (Intel Xeon).", "Together these used 90 vCPU-hours."]}}